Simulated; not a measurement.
{"formula": "TaZn2In", "space_group": "P4/mmm", "property": "electric field gradients and quadrupole couplings", "method": {"name": "r²SCAN", "program": "dft", "known_error": "In our tests on 74 crystals, 83 quadrupole couplings of various elements lay typically 10% from the measured ones, and within 25% four times in five, though small ones can be far off."}, "notes": ["The gradients are for atoms at rest. Vzz is the tensor's principal value of largest size. A coupling is the size of eQVzz/h, for the isotope's tabulated quadrupole moment Q (Stone, IAEA, INDC(NDS)-0833, 2021).", "Spin–orbit coupling is left out, which can move the gradients at and beside Ta and In. In our tests it moved some heavy elements' by next to nothing, and Bi's in Bi₂Se₃ by over half."], "caution": "Some of these results are doubtful; see the notes after them.", "structure": {"cell": {"a": 4.074, "c": 3.983}, "sites": [["Ta", "1a", 0, 0, 0], ["Zn", "2e", 0, 0.5, 0.5], ["In", "1c", 0.5, 0.5, 0]], "relaxed_in": "r²SCAN", "starting_structure": "a calculated one from the Alexandria database"}, "values": {"sites": {"Ta": {"Vzz_1e21_V_per_m2": -6.08, "asymmetry": 0.0, "isotope": "181Ta", "quadrupole_coupling_size_MHz": 466, "highest_NQR_line_MHz": 99.8}, "Zn": {"Vzz_1e21_V_per_m2": 6.49, "asymmetry": 0.2, "isotope": "67Zn", "quadrupole_coupling_size_MHz": 19.1, "highest_NQR_line_MHz": 5.7}, "In": {"Vzz_1e21_V_per_m2": 16.1, "asymmetry": 0.0, "Vzz_axis": "along c", "isotope": "115In", "quadrupole_coupling_size_MHz": 301, "highest_NQR_line_MHz": 50.1}}}, "ground_state": {"method": "r²SCAN", "program": "dft", "energy_above_hull_meV_per_atom": 120, "magnetic_order": "none"}, "notes_on_the_results": {"notes": ["By Löwdin's projections, In's p orbital along the axis of Vzz holds 0.91 electrons, and the two across it 1.01 each on average. These counts move charge from anions to cations, so they compare only between sites with like neighbours, and to about 0.03 electron. In our tests an imbalance of under 0.2 electron followed the gradient poorly.", "At Ta and Zn, a coarser mesh of k-points may change the gradient by up to a quarter, or by 0.04 × 10²¹ V/m² where it is small."]}, "run_times": {"this_property": ["r²SCAN single point with electric field gradients (4 atoms, 14,896 k-points): 25 s on 16 vCPUs (Intel Xeon).", "r²SCAN single point with electric field gradients (4 atoms, 5,600 k-points): 32 s on 4 vCPUs (Intel Xeon).", "r²SCAN single point (4 atoms, 3,168 k-points): 22 s on 4 vCPUs (Intel Xeon).", "Together these used 10 vCPU-minutes."]}}